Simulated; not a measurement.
{"formula": "KPb2PuBr8", "space_group": "P2/m", "property": "relaxed structure and formation energy", "method": {"name": "r²SCAN+U (U = 1 eV on Pu)", "program": "dft", "known_error": "On 18 oxides and halides of Np and Pu in our tests, each left out of the fit of its elements' energies, it missed measured formation enthalpies by 0.04 eV per atom on average, but, partly against estimated enthalpies, it put some halides 0.05 to 0.27 too low."}, "notes": ["A learned potential took the relaxation's first steps, and DFT finished it. No distortion of lower symmetry was looked for, except any that an order of spins or orbitals brings, so the crystal may be unstable against one.", "The values with spin–orbit coupling rest on a further run, with no atom moved and the spins started along c. All the others leave it out. Without spin–orbit coupling, the formation energy of a compound of Pb or Bi is probably too low.", "The hull is built from a list of measured and predicted phases of these elements, in the same method. Most of those were relaxed by a learned potential and then loosely by DFT, which in a few left the potential's cell as it was.", "The energies of the metals with a U, and of O₂, F₂ and Cl₂, each have a shift that is fitted to measured formation enthalpies.", "The density takes Pu's mass number as 244.", "A label such as Br1 counts that element's sites, in the structure's order.", "The formation energy is relative to bcc K, fcc Pb, Pu's fitted energy and solid Br₂.", "Our list of phases has no other structure of this formula, so none was compared.", "The moments on plutonium are the spins alone, without the orbital moment, which opposes the spin and is usually as large or larger. The real moments on plutonium, and their order, may be quite different, or they may vanish. With five 5f electrons plutonium's real moment is about 1 μB at most, and with six it is zero, so a larger spin here doesn't mean a larger real moment.", "Plutonium has no stable isotope, so this crystal is radioactive.", "The formation energy isn't corrected for spin–orbit coupling.", "Without spin–orbit coupling, the gap in r²SCAN+U of a compound of Pb, Bi or Po can be far wider than the real one, as it is in PbTe and Bi₂Te₃.", "With spin–orbit coupling a gap in r²SCAN+U is usually too narrow, so it needn't be nearer the real one than the gap without.", "r²SCAN+U can choose the wrong magnetic order, or give one to a crystal that really has none."], "caution": "Some of these results are doubtful; see the notes after them.", "values": {"formation_energy_eV_per_atom": -1.508, "energy_above_hull_meV_per_atom": 37, "band_gap_eV": 1.96, "gap_is_direct": false, "least_direct_gap_eV": 1.97, "density_g_per_cm3": 4.89, "volume_Å3_per_atom": 37.84, "magnetic_order": "ferromagnetic", "kind_of_order_is_decided_in_this_method": false, "net_moment_μB_per_formula_unit": 5.0, "band_gap_with_spin_orbit_eV": 1.74, "dimensions_of_bonding": 3, "is_polar": false, "nearest_neighbours_Å": {"Pu–Br": 2.89, "Pb–Br": 2.95, "K–Br": 3.22}, "neighbours": {"K": "6 Br (2 at 3.22 and 4 at 3.23 Å) [KBr₆ octahedron, angles 77 to 103°]", "Pb": "6 Br (2 at 2.95, 2 at 3.04 and 2 at 3.19 Å) [PbBr₆ octahedron, angles 80 to 97°]", "Pu": "6 Br (4 at 2.89 and 2 at 2.91 Å) [PuBr₆ octahedron]", "Br1": "2 Pb at 2.95 Å and 1 K at 3.22 Å", "Br2": "1 Pu at 2.91 Å and 2 Pb at 3.19 Å", "Br3": "1 Pu at 2.89 Å, 1 Pb at 3.04 Å and 1 K at 3.23 Å"}, "lowest_mixture_of_other_formulas": [{"formula": "PbBr2", "space_group": "C2/c", "share_of_atoms": 0.5, "formation_energy_eV_per_atom": -1.07, "structure_is_from": "our own calculations"}, {"formula": "K2PuBr5", "space_group": "Pnma", "share_of_atoms": 0.333, "formation_energy_eV_per_atom": -2.038, "structure_is_by_analogy": true}, {"formula": "PuBr3", "space_group": "C2/m", "share_of_atoms": 0.167, "formation_energy_eV_per_atom": -1.983, "structure_is_from": "the Materials Project"}], "energy_above_that_mixture_meV_per_atom": 37}, "structure": {"cell": {"a": 6.893, "b": 9.181, "c": 7.177, "beta": 90.65}, "sites": [["K", "1a", 0, 0, 0], ["Pb", "2l", 0.5, 0.2461, 0.5], ["Pu", "1b", 0, 0.5, 0], ["Br", "2m", 0.2641, 0, 0.6335], ["Br", "2n", 0.2395, 0.5, 0.6682], ["Br", "4o", 0.2481, 0.2748, 0.1506]], "relaxed_in": "r²SCAN+U (U = 1 eV on Pu)", "before_relaxation": {"source": "a calculated one from the Alexandria database", "space_group": "P2/m", "cell": {"a": 6.988, "b": 9.236, "c": 7.231, "beta": 90.82}, "sites": [["K", "1a", 0, 0, 0], ["Pb", "2l", 0.5, 0.2476, 0.5], ["Pu", "1b", 0, 0.5, 0], ["Br", "2m", 0.269, 0, 0.6356], ["Br", "2n", 0.245, 0.5, 0.6763], ["Br", "4o", 0.2429, 0.2782, 0.1544]]}}, "notes_on_the_results": {"notes": ["The lowest orders that were compared lie within 1 meV per magnetic atom of each other, so in this method the crystal would order only below about 10 K, if at all, unless other pairs of spins couple more strongly.", "Through its 6 Br, Pb shares edges with 2 Pb, and corners with 4 Pu. Through its 6 Br, Pu shares corners with 8 Pb. That count leaves out K.", "The PbBr₂ in the mixture lies 8 meV per atom below a measured form, which is in space group Pnma (COD 9009196).", "The magnetic order is undecided, since the lowest states are too close to rank with confidence.", "An order of the f orbitals strains the crystal by up to 0.4% and shifts atoms by up to 0.02 Å, which is averaged out in the structure that is given.", "Occupations of the f shells' natural orbitals, out of 1 for each spin, with U = 1 eV on Pu: Pu, majority 1.00, 0.99 × 4, 0.08, 0.07 and minority 0.04 × 2, 0.03, 0.02, 0.01 × 2, 0.00. These 5f orbitals are found without spin–orbit coupling, which would mix them, so the real states are combinations of them.", "The electrons with a U may settle in several states, and this is the lowest that a search found in this cell. The orbitals with a U have less symmetry than the starting structure, and the atoms were free to follow.", "The band gap is indirect, from Γ to a point near k = (0.38, 0.02, −0.27). Both edges of the gap belong to the majority spin. The least direct gap within one spin lies at a point near k = (0.38, 0.01, −0.28). Here k is in the reciprocal axes of the conventional cell."]}, "run_times": {"relaxation_and_ground_state": ["The learned potential PET-OMat, first guess at the structure, which DFT may not use (12 atoms): 8 s on 4 vCPUs (Intel Xeon).", "r²SCAN+U single point, 12 runs (12 atoms, spin-polarised): from 19 s (12 k-points, light settings) to 6.6 min (24 k-points) on 4 vCPUs (Intel Xeon), summing to 17 min.", "r²SCAN+U single point, 7 runs (24 atoms, spin-polarised, light settings): from 15 s (9 k-points) to 40 s (8 k-points) on 16 vCPUs, summing to 3.0 min.", "r²SCAN+U search for the lowest filling of the orbitals, 3 runs (12 atoms, 8 k-points, spin-polarised, light settings): 25 s to 4.3 min each on 4 vCPUs (Intel Xeon), summing to 8.9 min.", "r²SCAN+U relaxation, 5 runs (spin-polarised): from 80 s (12 atoms, 24 k-points, 2 steps) to 7.8 min (24 atoms, 48 k-points, 2 steps) on 16 vCPUs (Intel Xeon), summing to 20 min.", "r²SCAN+U single point with band energies, 3 runs (12 atoms, spin-polarised): from 27 s (18 k-points, bands at 17 k-points) to 1.7 min (96 k-points, bands at 60 k-points) on 16 vCPUs (Intel Xeon), summing to 3.8 min.", "r²SCAN+U+SOC single point with band energies, 2 runs (12 atoms, 18 k-points): 5.3 min (bands at 17 k-points) and 14 min (with a search for the band edges over many further k-points) on 16 vCPUs (Intel Xeon).", "Together these used 14 vCPU-hours."]}}